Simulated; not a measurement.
{"reaction": "PdF2 → PdF + F", "what": "Loss of F from palladium difluoride as a radical, in the gas", "about": "Each species is calculated as one uncharged molecule in vacuum, in its lowest form found, whatever its form in a real solid, liquid or vapour. Molecules are chosen to fill series, and some have never been made.", "series": ["Loss of F from MF2 as a radical, in the gas", "Loss of X from PdX2 as a radical, in the gas"], "method": {"program": "The DFT code, in Gaussian basis sets, with all electrons and scalar relativity (X2C).", "structures": "Shapes, conformers and spins were searched with the learned potential OrbMol-v2. The lowest few of each spin were then relaxed in PBE0-D3(BJ), which also gave the harmonic vibrations. That used x2c-TZVPPall on C and H, and the energies' basis on other atoms.", "energies": "Single points on those structures, each with a search for lower electronic states, in x2c-TZVPPall (quadruple zeta from K on) with added diffuse functions, and with no counterpoise correction. Open shells are unrestricted, and so is a singlet where that lowers it. Each species has the spin that is lowest in ωB97M-V, which is the main method. ωB97M(2) is a double hybrid. Its second-order term can fail badly for a partly filled d shell, above all in the first row.", "CCSD(T)": "On restricted Hartree–Fock orbitals, in x2c-TZVPPall, plus MP2's change on going to x2c-QZVPPall with added diffuse functions. Hf to Hg instead have cc-pwCVTZ-PP and cc-pwCVQZ-PP, with core potentials. The valence is correlated, with any shells just under it, and the rest is frozen. It isn't extrapolated to a complete basis.", "thermal_terms": "An ideal gas at 1 bar, of rigid rotors with PBE0-D3(BJ)'s unscaled harmonic vibrations. The entropy of modes under about 100 cm⁻¹ is damped by Grimme's formula. Only one conformer counts, so entropies and free energies of floppy molecules are rough. All the methods share these terms, and the spin–orbit shift.", "charges_and_bond_orders": "Intrinsic charges and spin populations come from the DFT code's own form of intrinsic atomic orbitals, and bond orders are Wiberg–Mayer indices in similar orbitals.", "spin_orbit_coupling": "Its shift is that of self-consistent two-component PBE0, in a triple-zeta basis with spin–orbit core potentials on heavy atoms. A light degenerate radical has its first-order lowering instead, and a free F, Cl or Br atom has its hydride's shift plus that lowering (an atom's from the DFT code's built-in PBE atom)."}, "check_against_measurements": "This reaction counts as unchecked, as the check had too few cases like it. On 30 measured transition metals' bond enthalpies (nearly all to F, Cl or methyl, and none of them to Zr or Hf), ωB97M-V is off by a mean of 18 kJ/mol (4.8%), and passes the marks that were set beforehand.", "check_of_the_search": "Of 139 random reactions that were searched again, with 2.5 times the effort and other random starts, 0 of 263 species and 2 of 32 saddles came out over 4 kJ/mol lower. The largest fall in a barrier was 41 kJ/mol (13%). The reaction enthalpies moved by a mean of 0.1 kJ/mol (0.04%). That leaves out 1 whose repeat hadn't ended.", "doubts": ["Some of these results are doubtful; see the notes after them."], "products_less_reactants": {"enthalpy_at_298_K_kJ_per_mol": {"ωB97M-V": 281.6, "PBE0-D3(BJ)": 294.4, "r²SCAN-D4": 334.4, "ωB97M(2)": 291.0, "CCSD(T)": 289.0}, "agreement": "The 5 values agree on its sign. They span 53 kJ/mol, or 19% of ωB97M-V's.", "its_parts_kJ_per_mol": {"ωB97M-V electronic energy": 284.4, "spin–orbit shift": 0.8, "PBE0-D3(BJ) zero-point energy": -6.1, "heating to 298 K": 2.5}, "PBE0-D3(BJ)_entropy_at_298_K_J_per_mol_K": 131, "ωB97M-V_Gibbs_energy_at_1_bar_kJ_per_mol": {"298 K": 242, "500 K": 215, "700 K": 189}, "D3(BJ)_dispersion's_part_of_PBE0's_value_kJ_per_mol": 1.1}, "the_broken_bond_in_PBE0-D3(BJ)": {"ligand": "F", "distances_Å": {"Pd–F": 1.864}, "bond_order": 0.63, "relaxed_force_constant_N_per_m": 384, "ligand's_intrinsic_charge_e": -0.58, "ligand's_Bader_charge_e": -0.59, "electronic_energy_to_part_the_unrelaxed_fragments_kJ_per_mol": 301, "their_relaxation_afterwards_kJ_per_mol": {"the rest": -3, "the ligand": 0}}, "ceilings_on_the_rate": {"method": "A rough ceiling, as no path was searched: the equilibrium constant, times the rate at which the two products would rejoin if every collision of hard spheres 5 Å across did so, and at most kT/h. A barrier to rejoining, a change of spin or the need to line up makes the real rate lower, perhaps by powers of ten. It's the forward rate alone, in the high-pressure limit, so a small molecule at a reactor's pressure can be far slower, and a surface far faster. The rates aren't checked against measurements, and an error of 10 kJ/mol changes one 8-fold at 300 °C. The methods share their entropies, whose error can be tenfold too, and isn't in the spread.", "200 °C": {"log10_of_the_rate_per_s": {"ωB97M-V": -14.2, "PBE0-D3(BJ)": -15.6, "r²SCAN-D4": -20.0, "ωB97M(2)": -15.2, "CCSD(T)": -15.0}, "spread_across_methods_in_powers_of_ten": 5.8, "in_ωB97M-V": {"set_by": "the products' parting", "ΔH_kJ_per_mol": 281, "log10_of_the_prefactor_of_exp(−ΔH/RT)_per_s": 16.8}}, "300 °C": {"log10_of_the_rate_per_s": {"ωB97M-V": -8.8, "PBE0-D3(BJ)": -10.0, "r²SCAN-D4": -13.6, "ωB97M(2)": -9.7, "CCSD(T)": -9.5}, "spread_across_methods_in_powers_of_ten": 4.8, "in_ωB97M-V": {"set_by": "the products' parting", "ΔH_kJ_per_mol": 280, "log10_of_the_prefactor_of_exp(−ΔH/RT)_per_s": 16.7}}, "400 °C": {"log10_of_the_rate_per_s": {"ωB97M-V": -5.0, "PBE0-D3(BJ)": -6.0, "r²SCAN-D4": -9.1, "ωB97M(2)": -5.8, "CCSD(T)": -5.6}, "spread_across_methods_in_powers_of_ten": 4.1, "in_ωB97M-V": {"set_by": "the products' parting", "ΔH_kJ_per_mol": 280, "log10_of_the_prefactor_of_exp(−ΔH/RT)_per_s": 16.7}}}, "species": [{"species": "PdF2", "name": "palladium difluoride", "formula": "F2Pd", "spin": "triplet", "⟨S²⟩_in_ωB97M-V": 2.004, "spins_tried": ["singlet", "triplet"], "electronic_energies_of_other_low_spins_over_this_one_kJ_per_mol": {"broken-symmetry singlet (a mixture of spins, with ⟨S²⟩ = 0.52 in ωB97M-V)": {"ωB97M-V": 4.0, "PBE0-D3(BJ)": 10.8, "r²SCAN-D4": 13.5, "ωB97M(2)": 7.1}}, "starts_relaxed": {"by the learned potential": 18, "by DFT, until clearly higher": 7}, "in_PBE0-D3(BJ)": {"bonds_to_the_centre": [{"ligand": "F", "count": 2, "distances_Å": {"Pd–F": 1.864}, "bond_order": 0.63, "relaxed_force_constant_N_per_m": 384, "ligand's_intrinsic_charge_e": -0.58}], "angles_degrees": {"F–Pd–F": [180]}, "centre's_charge_e": {"intrinsic": 1.16, "Bader": 1.17}, "centre's_intrinsic_spin_population": 1.56, "dipole_moment_D": 0.0, "highest_filled_level_eV": -8.83, "orbital_gap_eV": 3.34, "zero_point_energy_kJ_per_mol": 9.4, "entropy_at_298_K_J_per_mol_K": 268, "strongest_harmonic_infrared_bands_[cm⁻¹,km/mol]": [[213, 17], [675, 204]], "atoms_Å": "Pd 0.000 0.000 0.000; F 1.743 -0.159 0.640; F -1.743 0.159 -0.640"}}, {"species": "PdF", "name": "palladium monofluoride", "formula": "FPd", "spin": "doublet", "⟨S²⟩_in_ωB97M-V": 0.751, "spins_tried": ["doublet", "quartet"], "starts_relaxed": {"by the learned potential": 14, "by DFT, until clearly higher": 2}, "in_PBE0-D3(BJ)": {"bonds_to_the_centre": [{"ligand": "F", "count": 1, "distances_Å": {"Pd–F": 1.92}, "bond_order": 0.6, "relaxed_force_constant_N_per_m": 292, "ligand's_intrinsic_charge_e": -0.66}], "centre's_charge_e": {"intrinsic": 0.66, "Bader": 0.65}, "centre's_intrinsic_spin_population": 0.86, "dipole_moment_D": 4.77, "highest_filled_level_eV": -7.5, "orbital_gap_eV": 3.92, "zero_point_energy_kJ_per_mol": 3.3, "entropy_at_298_K_J_per_mol_K": 240, "strongest_harmonic_infrared_bands_[cm⁻¹,km/mol]": [[555, 62]], "atoms_Å": "Pd 0.000 0.000 0.000; F -1.589 0.510 0.951"}}, {"species": "F", "name": "fluorine atom", "formula": "F", "smiles": "[F]", "spin": "doublet", "⟨S²⟩_in_ωB97M-V": 0.752}], "notes_on_the_results": {"doubts": ["PdF2 has a degenerate ground state, whose spin–orbit lowering (about 8 kJ/mol to first order) is treated only roughly, and may be missed in part or wholly. Every method shares that error.", "In ωB97M-V the broken-symmetry singlet (a mixture of spins, with ⟨S²⟩ = 0.52 in ωB97M-V) of PdF2 is only 4 kJ/mol higher, which is too little to be sure of its spin."]}, "run_times": ["search over shapes, conformers and spins, with the learned potential OrbMol-v2, 2 runs (2 to 3 atoms): 11 to 14 s each on 4 vCPUs (AMD EPYC).", "PBE0-D3(BJ) relaxations and vibrations, in the DFT code, 3 runs (1 to 3 atoms): 4 to 868 s each on 4 vCPUs (AMD EPYC).", "single points in four functionals, with PBE0's charges and bond orders, in the DFT code, 4 runs (1 to 3 atoms): 3 to 207 s each on 4 vCPUs (AMD EPYC).", "PBE0 single points without and with spin–orbit coupling, in the DFT code, 3 runs (2 to 3 atoms): 3 to 55 s each on 4 vCPUs (AMD EPYC).", "CCSD(T) in a triple-zeta basis, and MP2 in a quadruple-zeta one, in the DFT code, 3 runs (1 to 3 atoms): 4 to 111 s each on 4 vCPUs (AMD EPYC).", "PBE0-D3(BJ) single points of the two unrelaxed fragments, in the DFT code (2 atoms): 10 s on 4 vCPUs (AMD EPYC)."]}